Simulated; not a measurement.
{"formula": "Ba2SiO2S2", "space_group": "P2_1/m", "property": "effective masses", "method": {"name": "r²SCAN without spin–orbit coupling or phonons, as the bare bands' conductivity masses, averaged over each edge's carriers at 300 K", "program": "The DFT code and BoltzTraP2 26.3.1", "known_error": "In our tests against HSE06 with spin–orbit coupling, r²SCAN's mean masses were 8% off for the electrons of 12 semiconductors and 13% off for the holes of nine, which were mostly too light."}, "notes": ["A carrier's mass is the harmonic mean over directions.", "The distance to the next band is the least at one k-point, among the states within 0.1 eV of the edge.", "Coordinates of k are in the reciprocal axes of the conventional cell.", "The remaining notes are on the crystal's structure and ground state.", "The gap in r²SCAN is typically 20 to 30% too narrow, by our tests."], "values": {"electron_mass_mₑ": 0.71, "electron_masses_by_direction_mₑ": {"at 9° from the normal to the ab plane": 0.42, "at 9° from a": 0.91, "along b": 1.4}, "electron_density_of_states_mass_mₑ": 0.8, "effective_density_of_conduction_states_at_300_K_per_cm3": 1.8e+19, "conduction_bottom_at": "zone-boundary point k = (0.5, 0, 0)", "distance_to_the_next_conduction_band_eV": 0.74, "hole_mass_mₑ": 1.5, "hole_masses_by_direction_mₑ": {"along b": 0.55, "at 9° from c": 6.2, "at 9° from the normal to the bc plane": 11}, "hole_density_of_states_mass_mₑ": 3.1, "effective_density_of_valence_states_at_300_K_per_cm3": 1.4e+20, "valence_top_at": "zone-boundary point k = (0.5, 0, 0)", "distance_to_the_next_valence_band_eV": 0.16}, "structure": {"cell": {"a": 6.563, "b": 6.146, "c": 8.085, "beta": 108.3}, "sites": [["Ba", "2e", 0.1901, 0.25, 0.0265], ["Ba", "2e", 0.2257, 0.25, 0.5549], ["Si", "2e", 0.7896, 0.25, 0.2068], ["O", "4f", 0.0596, 0.5337, 0.7473], ["S", "2e", 0.5921, 0.25, 0.3718], ["S", "2e", 0.6354, 0.25, 0.9317]], "relaxed_in": "r²SCAN", "starting_structure": "a calculated one from the Open Quantum Materials Database"}, "ground_state": {"method": "r²SCAN", "program": "dft", "energy_above_hull_meV_per_atom": 110, "magnetic_order": "none"}, "run_times": {"this_property": ["r²SCAN single point with band energies, 5 runs (14 atoms, 36 k-points): from 9 s (bands at 56 k-points) to 16 s (bands at 320 k-points) on 16 vCPUs (AMD EPYC), summing to 65 s.", "BoltzTraP2, band interpolation and Boltzmann transport (14 atoms, 4 bands, 555 irreducible k-points): 5 s on 4 vCPUs (AMD EPYC).", "Together these used 18 vCPU-minutes."]}}